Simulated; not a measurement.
{"formula": "Li8Ta2O9", "space_group": "P-1", "property": "point defect", "of": {"defect": "W on Ta's site", "site": ["Ta", "2i", 0.2427, 0.129, 0.6391]}, "method": {"name": "DD-RSH-CAM supercell at one k-point, with the atoms held where r²SCAN left them after a search in PBEsol, and corrected for its size", "program": "VASP 6.6.1, with our DFT code for the band gap and the permittivities, and pydefect 0.10.1 for the correction", "known_error": "Seventeen donors' levels were 0.19 eV from measured ones on average, but the six deeper than 0.1 eV were 0.4 off and the worst 1.7."}, "notes": ["VASP then ran DD-RSH-CAM on five of the defect's structures and on the perfect cell, with the atoms held. Those are the states that were stable in r²SCAN or might become so, with any other spin that lay lowest in PBEsol but that neither of the two could hold, and the hybrid hasn't tested any other charge. The valence-band top is the perfect cell's highest level, moved by r²SCAN's step from its k-point to the true top, and the gap of 7.4 eV is DD-RSH-CAM's by our DFT code. These values leave out spin–orbit coupling, which narrows the ground state's gap by 0.03 eV. DD-RSH-CAM's share of exact exchange falls from 100% at short range to 29% at long range, which is the inverse of the crystal's electronic permittivity, and is half way between at 0.4 Å. Where a band edge is made of d levels whose shell isn't full, DD-RSH-CAM's gap can be far too wide: by 1 to 3 eV in the monoxides from MnO to NiO (Liu et al., 2020, J. Phys.: Condens. Matter 32, 015502). In our tests it is 0.7 eV too wide in TiO₂, whose shell is empty, and in LiCoO₂, whose cobalt has no moment, it is 6.5 eV where HSE06 gives 4.2.", "The exact exchange is cut off at 7.0 Å, the radius of a sphere of the supercell's volume, but the nearest images lie only 8.8 Å apart. A bond's or an ion's electrons spread over an Å or two, so they partly exchange with their own copies, which lowers the valence band, and can put a level in DD-RSH-CAM too high in the gap by perhaps 0.2 eV.", "Spin–orbit coupling is left out, though it is strong in the 5d shell of W, so any level or spin that involves that shell is less sure.", "The remaining notes are on the crystal's structure and ground state.", "In a wide-gap oxide of Ti, V, Nb, Ta, Mo or W, the gap in r²SCAN is typically 0 to 15% below the measured edge of absorption, by our tests."], "caution": "Some of these results are doubtful; see the notes after them.", "structure": {"cell": {"a": 5.846, "b": 8.753, "c": 15.172, "alpha": 87.21, "beta": 79.21, "gamma": 70.63}, "sites": [["Li", "2i", 0.0259, 0.1259, 0.0415], ["Li", "2i", 0.0695, 0.6217, 0.4637], ["Li", "2i", 0.0909, 0.878, 0.7354], ["Li", "2i", 0.0976, 0.4095, 0.1404], ["Li", "2i", 0.1726, 0.6242, 0.237], ["Li", "2i", 0.1753, 0.8704, 0.5369], ["Li", "2i", 0.2061, 0.3729, 0.9603], ["Li", "2i", 0.242, 0.9095, 0.3479], ["Li", "2i", 0.287, 0.6269, 0.0493], ["Li", "2i", 0.2897, 0.3757, 0.764], ["Li", "2i", 0.3292, 0.1295, 0.4459], ["Li", "2i", 0.3716, 0.8388, 0.1587], ["Li", "2i", 0.4188, 0.379, 0.5219], ["Li", "2i", 0.4405, 0.877, 0.9794], ["Li", "2i", 0.4481, 0.1237, 0.2623], ["Li", "2i", 0.4727, 0.6602, 0.6468], ["Ta", "2i", 0.0077, 0.375, 0.3487], ["Ta", "2i", 0.1403, 0.1231, 0.8558], ["Ta", "2i", 0.2427, 0.129, 0.6391], ["Ta", "2i", 0.391, 0.6254, 0.8543], ["O", "2i", 0.0223, 0.355, 0.857], ["O", "2i", 0.0361, 0.1384, 0.5549], ["O", "2i", 0.0408, 0.874, 0.2524], ["O", "2i", 0.1021, 0.3766, 0.6591], ["O", "2i", 0.1005, 0.6351, 0.9401], ["O", "2i", 0.1304, 0.1434, 0.3433], ["O", "2i", 0.1459, 0.8889, 0.0632], ["O", "2i", 0.194, 0.6238, 0.7496], ["O", "2i", 0.205, 0.3852, 0.4359], ["O", "2i", 0.2641, 0.8733, 0.8414], ["O", "2i", 0.277, 0.6128, 0.5605], ["O", "2i", 0.3088, 0.3724, 0.247], ["O", "2i", 0.3413, 0.1117, 0.9426], ["O", "2i", 0.3591, 0.8968, 0.6425], ["O", "2i", 0.4217, 0.1255, 0.7501], ["O", "2i", 0.4231, 0.3627, 0.0569], ["O", "2i", 0.4753, 0.8556, 0.441], ["O", "2i", 0.4886, 0.6056, 0.1559]], "relaxed_in": "r²SCAN", "starting_structure": "a guess, made by putting other elements into another crystal's structure, and relaxing or resizing it with learned potentials"}, "values": {"stable_charges": null, "transition_levels": null}, "ground_state": {"method": "r²SCAN", "program": "our DFT code", "energy_above_hull_meV_per_atom": 0, "magnetic_order": "none"}, "notes_on_the_results": {"notes": ["Charges from +1 to −3 were calculated, in a supercell of 152 atoms whose images lie 8.8 Å apart. There, at one mean-value k-point, away from Γ, VASP relaxed 22 defect structures with PBEsol, and then, with r²SCAN, the best at each charge that the defect held. A relaxation stops, often at its first step in the second functional, once it is predicted to gain under 4 meV more in the first or 8 meV in the second, and that gain is counted. One that runs out of steps may have up to 50 meV left. The size correction (after Kumagai and Oba) uses a static permittivity of 15.5 to 18.0 by axis. Of three sites it is on the one that is lowest at a charge of +1, by 0.04 and 0.11 eV in PBEsol. Its other charges were started only there, and on another site its levels may differ. Of the four sites that Ta has, only three were calculated.", "Its levels in DD-RSH-CAM aren't settled, since the exact exchange reaches too far for a supercell of this shape.", "Counting from the valence-band top, the study from r²SCAN's energies, in HSE06's gap of 5.6 eV, has (+1/0) at 4.19 eV; (0/−1) at 4.95 eV; (−1/−2) at 5.12 eV. That puts (+1/0) 1.38 eV, (0/−1) 0.61 eV and (−1/−2) 0.44 eV below HSE06's conduction-band bottom.", "These further numbers aren't settled. By DD-RSH-CAM's own states, at +1, 0, −1, −2 and −3, (+1/0) lies 2.48 eV below the conduction-band bottom, (0/−1) lies 1.45 eV below the conduction-band bottom, (−1/−2) lies 0.92 eV below the conduction-band bottom and (−2/−3) lies 0.29 eV below the conduction-band bottom."]}, "run_times": {"this_property": ["Our DFT code, r²SCAN DFPT permittivity and Born charges with their ground state (76 atoms, 16 k-points, further k-points of its own for the field's response): 65 s on 16 vCPUs (AMD EPYC).", "Our DFT code, RPA@r²SCAN dielectric matrix at one q-point with its ground state (76 atoms, 2 k-points, 3,001 empty bands, 100 eV screening cutoff): 5.1 min on 16 vCPUs (AMD EPYC).", "Our DFT code, DD-RSH-CAM single point (76 atoms, 12 k-points): 5.6 min on 32 vCPUs (AMD EPYC).", "Our DFT code, DD-RSH-CAM's screened stand-in single point with band energies (76 atoms, 12 k-points, bands at 6 k-points): 12 min on 32 vCPUs (AMD EPYC).", "Our DFT code, r²SCAN single point (76 atoms, 16 k-points): 16 s on 16 vCPUs (AMD EPYC).", "Our DFT code, HSE06 single point with band energies (76 atoms, 12 k-points, bands at 6 k-points): 6.6 min on 32 vCPUs (AMD EPYC).", "Our DFT code, r²SCAN single point with band energies (76 atoms, 30 k-points, bands at 4 k-points): 20 s on 16 vCPUs (AMD EPYC).", "Our DFT code, r²SCAN DFPT Γ-point phonons, permittivity and Born charges with their ground state (76 atoms, 16 k-points, further k-points of its own for the field's response): 7.3 min on 16 vCPUs (AMD EPYC).", "pydefect, finite-size charge corrections, 28 runs: 2 to 4 s each on 4 vCPUs, summing to 90 s.", "Its runs, timed or not, include those on the perfect crystal, and the semilocal search for the defect's structures."]}}